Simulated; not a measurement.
{"formula": "BaMnGe", "space_group": "P4/nmm", "property": "band gap", "method": {"name": "HSE06, without phonons or spin–orbit coupling", "program": "dft", "known_error": "In our tests HSE06 closed several narrow gaps, of up to 0.3 eV, and an optical one of 0.75 eV. A zero can also be false where the real crystal has a lower symmetry."}, "notes": ["The remaining notes are on the crystal's structure and ground state.", "r²SCAN can give a metal moments that are too large, or that the real one lacks, and can choose the wrong order.", "r²SCAN's large moments on Mn made several metals' volumes over 5% too large in our tests."], "values": {"band_gap_eV": 0.0}, "structure": {"origin_choice": 2, "cell": {"a": 4.498, "c": 7.985}, "sites": [["Ba", "2c", 0.25, 0.25, 0.3258], ["Mn", "2a", 0.75, 0.25, 0], ["Ge", "2c", 0.25, 0.25, 0.817]], "relaxed_in": "r²SCAN", "starting_structure": "a measured one from the Crystallography Open Database"}, "ground_state": {"method": "r²SCAN", "program": "dft", "energy_above_hull_meV_per_atom": 0, "band_gap_eV": 0.0, "magnetic_order": "antiferromagnetic"}, "notes_on_the_results": {"notes": ["The valence and conduction bands overlap, by at least 0.04 eV."]}, "run_times": {"this_property": ["HSE06 single point with band energies (12 atoms, 50 k-points, bands at 5 k-points, spin-polarised): 6.1 min on 16 vCPUs (AMD EPYC).", "HSE06 single point (12 atoms, 50 k-points, spin-polarised): 1.8 min on 16 vCPUs (AMD EPYC).", "Together these used 2.1 vCPU-hours."]}}